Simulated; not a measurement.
{"series": "Guests put into the same voids of amorphous W₆₄B₂₀N₁₆, in which only the guest changes", "guest": "Sn", "host": "amorphous W₆₄B₂₀N₁₆", "what": "One extra Sn atom, put in turn into each cell's roomiest void and the roomiest that lies 4.5 Å or more from that, and the lowest way that was found out of the place in which it comes to rest. That can be the site of a host atom, which it has pushed away. These are single hops, often uphill or with neighbours moving too, and not a path across the film.", "method": "Plane-wave PAW DFT in our DFT code, in neutral cells at the host's own lattice, with a Gaussian smearing of 0.1 eV and no vibrational terms. r²SCAN relaxed the atoms to about 0.025 eV/Å, and ran climbing-image elastic bands to 0.06, at the one k-point (¼, ¼, ¼) and without the program's default test that a top has only one unstable direction. Its energies are single points with a search for lower electronic states, on a shifted 2×2×2 mesh, with a smooth cutoff centred on 510 eV, and are extrapolated to no smearing. PBEsol and RPBE have the same structures, scaled to the host's volume in that functional, with no relaxation or search of their own, so a very low barrier can come out negative. They start from r²SCAN's state, or for a foreign guest from V to Ni afresh, with a moment on it.", "search": "The learned potential PET-MAD-S 1.6 let the guest fall, up to six times, to any lower state that it found within 2 Å or behind a barrier under 0.3 eV. It then pulled it in up to 16 directions until it rested in a well 2 Å or more away, and relaxed up to six of those paths. r²SCAN ran up to four of the lowest. From r²SCAN's start, another learned potential then made bands to up to 32 points around the guest, and r²SCAN ran up to three of the lowest. Where r²SCAN met a lower start, both searches proposed again from there, for up to six rounds in all. r²SCAN's lowest band from the last start that moves the guest 1.8 Å or more is given, with any that ends in a well preferred. In 2 of the voids a like guest's result pointed to a much lower path or site, so its path, or its whole structure with this guest in its place, was tried too, with more rounds from any lower start. ", "definitions": "The solution energy is the cell's with the guest, less the host's and that of an atom of the guest's element. Where the host relaxed to a lower state once the guest was taken out, that state is the reference (host_settled_by_eV). The barrier is the path's top over its start, and the top over the element is the sum of those two. Any settling of the glass along the path counts in its top and end. Where the guest's resting place includes the chief moves of a still lower state, which the same cell reached once a guest was taken out in another run, that one is the reference (host_settled_in_another_run_by_eV). An element's reference is its crystal, relaxed in each functional: white (β) Sn. A rate is (kT/h) exp(−barrier/kT), with that prefactor assumed, for a guest that is already at the start. It ignores the hop back, and so is no rate of diffusion. Neighbours lie within 0.45 Å of the sum of the two covalent radii. Charges and volumes are Bader's, and are null where the program warned of unstable basins at or beside the guest, and for Be, whose charges proved erratic. Moments are Hirshfeld's, and in a host that is otherwise no magnet a small one on the cell alone may be an artefact. atoms_near lists those within 3.6 Å of the guest, by their x, y and z from it in Å. band is at the one k-point, and gives each image's distance of the guest from its start in Å, and its energy in eV. Of the other bands, an unfinished one was usually stopped as too high, so its top is no saddle, and one to no well ends under 0.05 eV below its top. band's_warnings are the program's own codes. estimated_change_at_a_relaxed_volume_eV comes from the pressures and the bulk modulus, and isn't included in any value.", "lab_check": "This missed its check. It rests on three loose measurements of Cu's activation energy, with a mark of 25% on average. The last probably includes the energy of solution, and our mean top over the element is 58% under it. We found no value that we could use for amorphous Ta–N, Ta–Si–N, Ti–Si–N, W–N or a carbide. In 32 scored cases in metallic glasses the same barrier was on average 53% off, and too low in all. So these single hops' barriers and rates shouldn't be taken for those of long-range diffusion. No solution energy was checked.", "known_errors": "Sites differ, so in nitrides and carbides a case's mean solution energy has a standard error of about 0.24 eV (34% of its typical size), and its mean barrier one of 0.23 eV (18%). In other hosts those are 0.16 eV (26%) and 0.18 eV (16%). A missed path leaves a barrier too high, and a missed site leaves a solution energy too high and usually its barrier too low. A settling of the glass that no run exposed counts as binding, and leaves a solution energy too low. The later rounds of the search lowered the first round's top by over 0.1 eV in 161 of 791 voids. In 5% of hops the motion across the top is chiefly the host's, so the barrier of the guest's own step may differ. In 15 cases, a search twice as hard from another seed moved 90 solution energies by a mean of 0.24 eV (31% of their mean size): 22 down and 14 up by over 0.1 eV, and at worst by 2.0. It moved 88 barriers by a mean of 0.29 eV (22% of their mean size): 22 down and 24 up by over 0.1 eV, and at worst by 2.5. It moved those 15 cases' mean barriers by a mean of 0.16 eV (12% of their mean size). Going from the one k-point to the mesh moved 1309 barriers of voids and vacancies by a mean of 0.05 eV (5% of their mean size), and a 3×3×3 mesh then moved 16 voids' barriers by a mean of 0.02 eV (1% of their mean size). VASP's r²SCAN, on the same structures, differed from 23 barriers by a mean of 0.005 eV (0.5% of their mean size). The test of a top's order left 13 voids' barriers unchanged, 12 of them in metallic glasses. Three more, in trial cells of nitrides, gave no comparison, as the repeat found a lower start. No larger cell was tried.", "the_host": {"cells": "3 periodic cells with no surface, chosen from four or five for a low energy and no strong Bragg peak, though so small a cell can be partly ordered or demixed. Learned potentials quenched them from the melt (NEP89, under 1 GPa, at about 10 and 200 K/ps; PET-MAD-S 1.6 at about 400 K/ps), with springs to keep hot anions from pairing. The learned PET-MAD-S 1.6 annealed each briefly and kept whichever of 630 or more local disturbances, swaps of unlike atoms among them, lowered it, and r²SCAN relaxed it to about zero stress. Such a glass can still settle further, and a deposited film can be more porous, less pure or crystalline.", "atoms_in_a_cell": {"B": 22, "N": 18, "W": 70}, "in_r²SCAN_without_spin": {"density_g_cm3": 16.06, "one_cell's_rough_bulk_modulus_GPa": 290, "states_at_the_Fermi_level_per_eV_and_atom": 0.43, "mean_Bader_charges_e": {"B": -0.95, "N": -1.54, "W": 0.7}}}, "over_the_voids": {"solution_energy_eV": {"count": 6, "mean": {"PBEsol": 1.36, "RPBE": 1.67}, "r²SCAN's_range": [2.73], "r²SCAN's_standard_error": 0.27, "methods'_agreement_beyond_0.05_eV": {"on_each_member's_sign": {"agree": 6, "disagree": 0}, "on_each_pair's_order": {"agree": 13, "disagree": 1, "too_close_to_tell": 1}}}, "barrier_eV": {"count": 6, "mean": {"r²SCAN": 3.39, "PBEsol": 3.58, "RPBE": 3.2}, "r²SCAN's_range": [6.16], "r²SCAN's_standard_error": 0.58, "methods'_agreement_beyond_0.05_eV": {"on_each_member's_sign": {"agree": 6, "disagree": 0}, "on_each_pair's_order": {"agree": 15, "disagree": 0}}}, "top_over_the_element_eV": {"count": 6, "mean": {"r²SCAN": 5.03, "PBEsol": 4.93, "RPBE": 4.87}, "r²SCAN's_range": [8.06], "r²SCAN's_standard_error": 0.66, "methods'_agreement_beyond_0.05_eV": {"on_each_member's_sign": {"agree": 6, "disagree": 0}, "on_each_pair's_order": {"agree": 14, "disagree": 0, "too_close_to_tell": 1}}}}, "voids": [{"cell": 1, "took_the_site_of_a_host_atom": "W", "solution_energy_eV": {"PBEsol": 0.81, "RPBE": 1.07}, "barrier_eV": {"PBEsol": 3.59, "RPBE": 3.3}, "top_over_the_element_eV": {"PBEsol": 4.4, "RPBE": 4.37}, "end_over_start_eV": {"PBEsol": 3.43, "RPBE": 3.16}, "log10_of_the_hop's_rate_per_s": {"100 °C": {"r²SCAN": -34.4, "PBEsol": -35.6, "RPBE": -31.7, "spread": 3.9}, "400 °C": {"r²SCAN": -13.1, "PBEsol": -13.8, "RPBE": -11.6, "spread": 2.2}}, "host_settled_in_another_run_by_eV": {"r²SCAN": 0.24}, "in_r²SCAN": {"start's_distance_from_the_void_Å": 1.6, "at_the_start": {"neighbours": {"B": {"count": 1, "shortest_Å": 2.57, "mean_Å": 2.57}, "N": {"count": 1, "shortest_Å": 2.51, "mean_Å": 2.51}, "W": {"count": 10, "shortest_Å": 2.76, "mean_Å": 3.02}}, "charge_e": 0.59, "volume_Å³": 16.8, "moment_μB": 0.0}, "host_atoms_displaced_over_1_Å_at_the_start": {"B": 3, "N": 3, "W": 1}, "rise_in_the_cell's_pressure_on_insertion_GPa": 4.07, "estimated_change_at_a_relaxed_volume_eV": {"solution_energy": -0.28, "barrier": -0.48}, "at_the_top": {"neighbours": {"N": {"count": 2, "shortest_Å": 2.05, "mean_Å": 2.11}, "W": {"count": 8, "shortest_Å": 2.6, "mean_Å": 2.89}}, "charge_e": 0.67, "volume_Å³": 16.7, "moment_μB": 0.0, "atoms_near": "N 2.02 -0.04 0.36; N -1.90 0.17 -1.03; W -2.38 -0.43 0.96; W 2.02 -0.77 -1.58; W -0.56 -1.00 -2.43; W -0.80 1.94 1.68; W 1.25 0.10 2.47; N -0.85 2.97 -0.02; W 2.29 -1.96 0.91; W -0.38 -2.33 2.14; W 0.16 -3.31 -0.67; W -2.84 1.94 -0.53"}, "moving_most_across_the_top": "the guest", "at_the_end": {"neighbours": {"N": {"count": 2, "shortest_Å": 2.1, "mean_Å": 2.17}, "W": {"count": 9, "shortest_Å": 2.52, "mean_Å": 2.84}}, "charge_e": 0.53, "volume_Å³": 15.2, "moment_μB": 0.0}, "jump_Å": 3.28, "neighbours_left_behind": 9, "other_atoms_that_moved_over_1_Å": ["B 2.7", "N 1.2", "N 1.0"], "band": [[0.0, 0.0], [0.1, 0.54], [0.1, 1.09], [0.1, 0.49], [0.1, 0.65], [0.1, 0.76], [0.8, 0.87], [1.2, 1.1], [1.9, 2.47], [2.7, 3.43], [3.3, 3.34]], "other_bands'_tops_eV": ["4.15 (unfinished)", "10.27 (unfinished)"], "moved_with_spin": false, "rise_in_the_cell's_pressure_from_start_to_top_GPa": 2.82}}, {"cell": 1, "doubts": ["Some of these results are doubtful; see the notes after them."], "solution_energy_eV": {"PBEsol": 1.12, "RPBE": 1.49}, "barrier_eV": {"PBEsol": 2.27, "RPBE": 2.05}, "top_over_the_element_eV": {"PBEsol": 3.39, "RPBE": 3.54}, "end_over_start_eV": {"PBEsol": 1.75, "RPBE": 1.59}, "log10_of_the_hop's_rate_per_s": {"100 °C": {"r²SCAN": -16.5, "PBEsol": -17.7, "RPBE": -14.7, "spread": 3.0}, "400 °C": {"r²SCAN": -3.2, "PBEsol": -3.8, "RPBE": -2.2, "spread": 1.6}}, "host_settled_in_another_run_by_eV": {"r²SCAN": 0.64}, "in_r²SCAN": {"start's_distance_from_the_void_Å": 2.7, "at_the_start": {"neighbours": {"B": {"count": 2, "shortest_Å": 2.46, "mean_Å": 2.47}, "W": {"count": 9, "shortest_Å": 2.68, "mean_Å": 2.82}}, "charge_e": 0.01, "volume_Å³": 16.1, "moment_μB": 0.0, "atoms_near": "B 1.05 -1.73 1.40; B -1.07 2.24 -0.04; W -0.94 -2.51 0.09; W 1.26 2.31 0.49; W 1.53 0.95 -1.99; W -2.66 0.34 -0.36; W -1.43 -0.23 2.39; W -1.01 -0.47 -2.61; W 1.71 -2.00 -1.11; W 2.84 -0.10 0.38; N -0.57 2.56 1.37; N -0.33 1.51 -2.72; W 1.50 0.04 2.87; N -1.78 -2.14 2.00"}, "host_atoms_displaced_over_1_Å_at_the_start": {"B": 2, "N": 3}, "rise_in_the_cell's_pressure_on_insertion_GPa": 3.59, "estimated_change_at_a_relaxed_volume_eV": {"solution_energy": -0.29, "barrier": -0.19}, "at_the_top": {"neighbours": {"B": {"count": 1, "shortest_Å": 2.53, "mean_Å": 2.53}, "W": {"count": 9, "shortest_Å": 2.64, "mean_Å": 2.84}}, "charge_e": -0.08, "volume_Å³": 17.3, "moment_μB": 0.0, "atoms_near": "B -1.13 2.26 -0.11; W -1.12 -2.39 -0.04; W 1.18 2.39 0.37; W 1.42 1.04 -2.10; W -1.54 -0.19 2.29; W 1.58 -1.87 -1.28; W -2.72 0.40 -0.43; W 2.79 0.06 0.23; W -1.08 -0.42 -2.67; N -0.65 2.59 1.30; B 0.49 -1.07 2.85; N -0.41 1.60 -2.80; N -1.91 -2.09 1.88; W 1.85 0.44 2.87; N 0.48 -3.40 -0.77"}, "moving_most_across_the_top": "B, 3.1 Å from the guest", "at_the_end": {"neighbours": {"W": {"count": 9, "shortest_Å": 2.58, "mean_Å": 2.83}}, "charge_e": -0.11, "volume_Å³": 17.6, "moment_μB": 0.0}, "jump_Å": 1.89, "neighbours_left_behind": 5, "other_atoms_that_moved_over_1_Å": ["B 2.9", "N 1.0"], "band": [[0.0, 0.0], [0.1, 1.13], [0.1, 2.29], [0.2, 1.74], [0.2, 0.74], [0.2, 0.68], [0.2, 1.24], [0.7, 1.73], [1.3, 2.09], [1.9, 2.02]], "band's_warnings": ["neb_end_point"], "other_bands'_tops_eV": ["3.13 (unfinished)", "5.06 (unfinished)"], "proposed_paths_that_gave_no_band": 1, "moved_with_spin": false, "rise_in_the_cell's_pressure_from_start_to_top_GPa": 1.26}, "notes_on_the_results": {"doubts": ["The guest was still finding lower places when its search ended, so fewer ways out of the last were tried.", "The motion across the top is chiefly that of other atoms, so the barrier of the hopping atom's own step may differ."]}}, {"cell": 2, "took_the_site_of_a_host_atom": "W", "doubts": ["Some of these results are doubtful; see the notes after them."], "solution_energy_eV": {"r²SCAN": 1.86, "PBEsol": 1.62, "RPBE": 1.8}, "barrier_eV": {"r²SCAN": 3.15, "PBEsol": 3.37, "RPBE": 2.9}, "top_over_the_element_eV": {"r²SCAN": 5.01, "PBEsol": 4.99, "RPBE": 4.71}, "end_over_start_eV": {"r²SCAN": 2.58, "PBEsol": 2.78, "RPBE": 2.55}, "log10_of_the_hop's_rate_per_s": {"100 °C": {"r²SCAN": -29.6, "PBEsol": -32.7, "RPBE": -26.3, "spread": 6.4}, "400 °C": {"r²SCAN": -10.4, "PBEsol": -12.1, "RPBE": -8.6, "spread": 3.5}}, "host_settled_in_another_run_by_eV": {"r²SCAN": 0.15}, "in_r²SCAN": {"start's_distance_from_the_void_Å": 1.6, "at_the_start": {"neighbours": {"W": {"count": 9, "shortest_Å": 2.75, "mean_Å": 3.05}}, "charge_e": 0.4, "volume_Å³": 19.4, "moment_μB": 0.0}, "host_atoms_displaced_over_1_Å_at_the_start": {"B": 1, "N": 1, "W": 1}, "rise_in_the_cell's_pressure_on_insertion_GPa": 4.83, "estimated_change_at_a_relaxed_volume_eV": {"solution_energy": -0.32, "barrier": -0.51}, "at_the_top": {"neighbours": {"B": {"count": 1, "shortest_Å": 2.41, "mean_Å": 2.41}, "W": {"count": 8, "shortest_Å": 2.75, "mean_Å": 3.07}}, "charge_e": 0.2, "volume_Å³": 22.0, "moment_μB": 0.0}, "moving_most_across_the_top": "W, 5.2 Å from the guest", "at_the_end": {"neighbours": {"B": {"count": 1, "shortest_Å": 2.3, "mean_Å": 2.3}, "N": {"count": 1, "shortest_Å": 2.24, "mean_Å": 2.24}, "W": {"count": 7, "shortest_Å": 2.56, "mean_Å": 2.92}}, "charge_e": 0.55, "volume_Å³": 16.1, "moment_μB": 0.0}, "jump_Å": 4.68, "neighbours_left_behind": 8, "other_atoms_that_moved_over_1_Å": ["W 5.2", "W 3.2", "W 1.5"], "band": [[0.0, 0.0], [0.5, 0.88], [0.4, 0.89], [0.6, 1.53], [1.0, 3.25], [1.2, 1.68], [1.6, 0.82], [2.6, 1.15], [2.5, 0.39], [3.4, 1.83], [4.7, 2.64]], "band's_warnings": ["neb_end_point"], "other_bands'_tops_eV": ["3.25", "4.83", "4.63 (to no well)", "6.32 (unfinished)"], "proposed_paths_that_gave_no_band": 3, "moved_with_spin": false, "rise_in_the_cell's_pressure_from_start_to_top_GPa": 2.83}, "notes_on_the_results": {"doubts": ["The motion across the top is chiefly that of other atoms, so the barrier of the hopping atom's own step may differ."]}}, {"cell": 2, "solution_energy_eV": {"r²SCAN": 1.09, "PBEsol": 0.75, "RPBE": 1.14}, "barrier_eV": {"r²SCAN": 2.89, "PBEsol": 3.04, "RPBE": 2.68}, "top_over_the_element_eV": {"r²SCAN": 3.98, "PBEsol": 3.79, "RPBE": 3.83}, "end_over_start_eV": {"r²SCAN": 2.6, "PBEsol": 2.62, "RPBE": 2.43}, "log10_of_the_hop's_rate_per_s": {"100 °C": {"r²SCAN": -26.2, "PBEsol": -28.2, "RPBE": -23.4, "spread": 4.8}, "400 °C": {"r²SCAN": -8.5, "PBEsol": -9.6, "RPBE": -6.9, "spread": 2.7}}, "in_r²SCAN": {"start's_distance_from_the_void_Å": 1.0, "at_the_start": {"neighbours": {"B": {"count": 1, "shortest_Å": 2.65, "mean_Å": 2.65}, "W": {"count": 8, "shortest_Å": 2.68, "mean_Å": 2.9}}, "charge_e": -0.09, "volume_Å³": 19.4, "moment_μB": 0.0, "atoms_near": "B 1.43 1.79 1.33; W 1.48 -0.41 2.20; W 0.44 -2.11 -1.67; W -0.97 1.56 -2.08; W -2.74 -0.38 0.72; W -0.79 2.63 0.80; W 2.07 0.29 -2.01; W -0.96 -2.59 1.21; B -2.73 0.47 -1.32; N 2.42 -1.67 -1.35; N -2.52 1.55 1.41; W -2.07 -1.33 -2.32; W -0.84 -0.80 3.38; N 1.78 -2.35 2.03; W 1.04 3.22 -1.19"}, "host_atoms_displaced_over_1_Å_at_the_start": {"B": 2, "N": 2, "W": 3}, "rise_in_the_cell's_pressure_on_insertion_GPa": 4.3, "estimated_change_at_a_relaxed_volume_eV": {"solution_energy": -0.3, "barrier": -0.41}, "at_the_top": {"neighbours": {"W": {"count": 11, "shortest_Å": 2.5, "mean_Å": 2.95}}, "charge_e": -0.03, "volume_Å³": 18.0, "moment_μB": 0.0}, "moving_most_across_the_top": "the guest", "at_the_end": {"neighbours": {"W": {"count": 8, "shortest_Å": 2.59, "mean_Å": 2.77}}, "charge_e": -0.18, "volume_Å³": 18.4, "moment_μB": 0.0}, "jump_Å": 2.99, "neighbours_left_behind": 7, "other_atoms_that_moved_over_1_Å": ["N 2.6", "W 1.3", "W 1.0"], "band": [[0.0, 0.0], [0.4, 0.61], [0.5, 1.35], [0.4, 1.4], [0.5, 1.17], [0.9, 1.64], [1.3, 2.55], [2.0, 2.74], [2.6, 2.65], [2.9, 2.42], [3.0, 2.6]], "band's_warnings": ["neb_end_point"], "other_bands'_tops_eV": ["4.01 (unfinished)"], "moved_with_spin": false, "rise_in_the_cell's_pressure_from_start_to_top_GPa": 2.4}}, {"cell": 3, "took_the_site_of_a_host_atom": "W", "solution_energy_eV": {"r²SCAN": 1.91, "PBEsol": 1.44, "RPBE": 1.84}, "barrier_eV": {"r²SCAN": 6.16, "PBEsol": 6.56, "RPBE": 5.84}, "top_over_the_element_eV": {"r²SCAN": 8.06, "PBEsol": 8.0, "RPBE": 7.68}, "end_over_start_eV": {"r²SCAN": 5.7, "PBEsol": 6.01, "RPBE": 5.46}, "log10_of_the_hop's_rate_per_s": {"100 °C": {"r²SCAN": -70.2, "PBEsol": -75.7, "RPBE": -65.9, "spread": 9.8}, "400 °C": {"r²SCAN": -32.9, "PBEsol": -36.0, "RPBE": -30.6, "spread": 5.4}}, "in_r²SCAN": {"start's_distance_from_the_void_Å": 2.6, "at_the_start": {"neighbours": {"B": {"count": 1, "shortest_Å": 2.6, "mean_Å": 2.6}, "N": {"count": 1, "shortest_Å": 2.42, "mean_Å": 2.42}, "W": {"count": 9, "shortest_Å": 2.85, "mean_Å": 3.07}}, "charge_e": 0.43, "volume_Å³": 19.5, "moment_μB": 0.0}, "host_atoms_displaced_over_1_Å_at_the_start": {"B": 2, "N": 2, "W": 3}, "rise_in_the_cell's_pressure_on_insertion_GPa": 3.6, "estimated_change_at_a_relaxed_volume_eV": {"solution_energy": -0.19, "barrier": -0.99}, "at_the_top": {"neighbours": {"W": {"count": 7, "shortest_Å": 2.52, "mean_Å": 2.84}}, "charge_e": 0.07, "volume_Å³": 19.6, "moment_μB": 0.0}, "moving_most_across_the_top": "the guest", "at_the_end": {"neighbours": {"B": {"count": 1, "shortest_Å": 2.36, "mean_Å": 2.36}, "W": {"count": 10, "shortest_Å": 2.53, "mean_Å": 2.83}}, "charge_e": 0.02, "volume_Å³": 16.4, "moment_μB": 0.0}, "jump_Å": 3.26, "neighbours_left_behind": 7, "other_atoms_that_moved_over_1_Å": ["W 2.0"], "band": [[0.0, 0.0], [0.0, -0.03], [0.1, 0.16], [0.0, 0.48], [0.3, 1.62], [0.3, 2.18], [0.6, 3.25], [1.2, 4.88], [2.3, 6.13], [3.2, 5.81], [3.3, 5.69]], "proposed_paths_that_gave_no_band": 1, "moved_with_spin": false, "rise_in_the_cell's_pressure_from_start_to_top_GPa": 5.33}}, {"cell": 3, "solution_energy_eV": {"r²SCAN": 2.73, "PBEsol": 2.41, "RPBE": 2.68}, "barrier_eV": {"r²SCAN": 2.49, "PBEsol": 2.63, "RPBE": 2.41}, "top_over_the_element_eV": {"r²SCAN": 5.22, "PBEsol": 5.03, "RPBE": 5.09}, "end_over_start_eV": {"r²SCAN": 1.88, "PBEsol": 2.26, "RPBE": 1.97}, "log10_of_the_hop's_rate_per_s": {"100 °C": {"r²SCAN": -20.7, "PBEsol": -22.6, "RPBE": -19.7, "spread": 2.9}, "400 °C": {"r²SCAN": -5.5, "PBEsol": -6.5, "RPBE": -4.9, "spread": 1.6}}, "in_r²SCAN": {"start's_distance_from_the_void_Å": 1.0, "at_the_start": {"neighbours": {"W": {"count": 10, "shortest_Å": 2.68, "mean_Å": 3.06}}, "charge_e": 0.31, "volume_Å³": 17.9, "moment_μB": 0.0}, "host_atoms_displaced_over_1_Å_at_the_start": {"N": 2}, "rise_in_the_cell's_pressure_on_insertion_GPa": 4.15, "estimated_change_at_a_relaxed_volume_eV": {"solution_energy": -0.25, "barrier": -0.28}, "at_the_top": {"neighbours": {"W": {"count": 8, "shortest_Å": 2.55, "mean_Å": 2.89}}, "charge_e": -0.08, "volume_Å³": 20.4, "moment_μB": 0.0, "atoms_near": "W 0.79 0.50 -2.37; W 0.73 0.59 2.51; W -0.65 -1.97 1.71; B -1.26 -2.39 -0.50; W -2.73 -0.67 0.21; W -1.65 1.67 1.72; N -0.71 2.98 0.48; W 1.17 2.87 -0.28; N 1.92 1.98 1.48; W -1.85 -1.10 -2.35; W -2.19 1.46 -1.80; N 0.70 -1.27 3.04; N 1.06 -3.05 1.18; B 3.04 1.53 0.59; N -0.93 0.64 -3.35; N -3.32 1.33 -0.14"}, "moving_most_across_the_top": "W, 2.8 Å from the guest", "at_the_end": {"neighbours": {"W": {"count": 7, "shortest_Å": 2.66, "mean_Å": 2.85}}, "charge_e": -0.03, "volume_Å³": 20.7, "moment_μB": 0.0}, "jump_Å": 2.0, "neighbours_left_behind": 7, "other_atoms_that_moved_over_1_Å": ["N 2.0", "W 1.1"], "band": [[0.0, 0.0], [0.1, 1.34], [0.3, 1.65], [0.2, 1.47], [0.1, 0.92], [0.4, 0.84], [1.1, 1.31], [1.5, 2.14], [1.7, 2.61], [2.0, 2.49], [2.0, 2.08]], "other_bands'_tops_eV": ["4.62 (unfinished)", "5.46 (unfinished)"], "proposed_paths_that_gave_no_band": 1, "moved_with_spin": false, "rise_in_the_cell's_pressure_from_start_to_top_GPa": 1.87}}], "run_times": ["a search for paths on the learned potential PET-MAD-S 1.6 (111 atoms): 6,964 s on 16 vCPUs (Intel Xeon).", "r²SCAN relaxations and elastic bands in our DFT code, for a guest in a void, 23 runs (111 atoms): 13 to 95 s each on one H100.", "searches for saddles and their ends with a learned potential, and not DFT, 10 runs (111 atoms): 23 to 101 s each on one shared H100.", "a search for paths on the learned potential PET-MAD-S 1.6, 4 runs (111 atoms): 1,179 to 2,169 s each on 4 vCPUs (AMD EPYC, Intel Xeon).", "searches for lower electronic states, and single points in r²SCAN, PBEsol and RPBE, in our DFT code, 6 runs (111 atoms): 81 to 88 s each on one H100.", "r²SCAN relaxation of an element's crystal in our DFT code (2 atoms): 33 s on 8 vCPUs (AMD EPYC).", "PBEsol relaxation of an element's crystal in our DFT code (2 atoms): 26 s on 8 vCPUs (AMD EPYC).", "RPBE relaxation of an element's crystal in our DFT code (2 atoms): 28 s on 8 vCPUs (AMD EPYC).", "searches for lower electronic states, and single points in r²SCAN, PBEsol and RPBE, in our DFT code, 3 runs (110 atoms): 34 to 39 s each on one H200."]}